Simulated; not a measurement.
{"formula": "TlSbS2", "space_group": "P-1", "property": "an insulator's band gap by Slater's half-occupation idea, a semilocal stand-in for GW", "method": {"name": "the DFT-1/2 method, starting from the crystal as relaxed in r²SCAN+rVV10", "program": "VASP 6.6.1; Quantum ESPRESSO 7.5 for the free atoms' tabulated potentials", "run_in": "PBEsol-1/2", "in_general": "Ferreira, Marques and Teles's method (2008) adds to PBEsol the change in an atom's potential on losing half an electron, cut off to give the widest gap. It is self-consistent, without spin–orbit coupling. Against Tran and Blaha's measured gaps (2017), ours average 0.3 eV too wide for 32 semiconductors (at worst 1.0), and too narrow for five wide-gap oxides (0.5), seven wide-gap halides (1.0), and copper(I) oxide and halides (0.9). Quantum ESPRESSO's atomic code gives that change in the potential, and VASP the levels. Our own scripts trim the change, add it to the PAW data, choose the shells and radii, and find the band edges.", "caveats": ["Its base functional and its rule for d shells were kept here partly because the alternatives overshot measured gaps further, and this crystal may have been among those compared."]}, "caution": "Some of these results are doubtful; see the notes after them.", "values": {"band_gap_in_PBEsol-1/2_in_eV": 2.29, "excess_of_the_least_direct_gap_over_the_band_gap_in_PBEsol-1/2_in_eV": 0.05}, "structure": {"cell": {"a": 6.148, "b": 6.319, "c": 11.78, "alpha": 101.37, "beta": 97.6, "gamma": 104.03}, "sites": [["Tl", "2i", 0.0606, 0.3087, 0.1613], ["Tl", "2i", 0.3987, 0.7169, 0.5841], ["Sb", "2i", 0.095, 0.2168, 0.6556], ["Sb", "2i", 0.468, 0.7854, 0.0939], ["S", "2i", 0.0877, 0.1824, 0.4058], ["S", "2i", 0.1271, 0.2134, 0.8803], ["S", "2i", 0.4863, 0.8125, 0.8613], ["S", "2i", 0.499, 0.7795, 0.3251]], "relaxed_in": "r²SCAN+rVV10", "starting_structure": "a measured one from the Crystallography Open Database"}, "notes_on_the_results": {"notes": ["Band gap in PBEsol-1/2, by VASP, on the structure that r²SCAN+rVV10 gave: 2.29 eV, indirect, from a point near k = (−0.43, 0.15, 0.11) to a point near k = (0.42, −0.37, 0.16). At their nearest, the two edges' k-points lie 0.24 Å⁻¹ apart. The least direct gap is 2.34 eV, at a point near k = (−0.45, 0.14, 0.12). Here k is in the reciprocal axes of the conventional cell.", "In plain PBEsol, the valence top's projection on the atoms' orbitals is 62% S p and 27% Tl s. Half an electron was taken from each of S 3p and Tl 6s.", "The radii were scanned on a coarser k-mesh, where plain PBEsol gives a gap of 1.21 eV. Each shell was scanned with the other kept shells corrected. With S 3p's potential cut off at 1.50, 1.76 and 2.06 Å, the gap is 2.16, 2.32 and 2.23 eV, against 1.38 without it, so 1.80 Å was taken, at the peak of a curve through those. With Tl 6s's potential cut off at 1.49, 1.75 and 2.04 Å, the gap is 2.27, 2.32 and 2.27 eV, against 1.89 without it, so 1.75 Å was taken.", "With the correction, the projection is 61% S p, 20% Tl s and 11% Sb s at the valence top, and 43% Sb p, 17% Tl p and 14% S p at the conduction bottom. The tin and lead chalcogenides that we tested have such a top too, and their gaps came out too wide by about 0.6 eV or more, partly for want of spin–orbit coupling.", "Band gap in r²SCAN+rVV10 itself, by our DFT code in the ground state: 1.50 eV, indirect, from a point near k = (−0.43, 0.15, 0.15) to a point near k = (−0.46, 0.06, 0.21)."], "on_the_method": {"caveats": ["With the correction, the projection is 61% S p, 20% Tl s and 11% Sb s at the valence top, and 43% Sb p, 17% Tl p and 14% S p at the conduction bottom. The tin and lead chalcogenides that we tested have such a top too, and their gaps came out too wide by about 0.6 eV or more, partly for want of spin–orbit coupling."]}}, "run_times": {"this_calculation": ["VASP, PBEsol-1/2 ground state and band-edge search, with the coarser runs that choose the correction (16 atoms, 24 k-points): 41 min on 16 vCPUs (AMD EPYC)."]}}